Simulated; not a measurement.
{"formula": "ScAsO4", "space_group": "I4_1/amd", "property": "lattice thermal conductivity", "of": {"temperature_K": 300}, "method": {"name": "the phonons' Boltzmann equation with three-phonon, four-phonon and isotope scattering, and wave-like tunnelling between branches, on forces from r²SCAN", "program": "The DFT code, phono3py 4.13 and FourPhonon 1.3, with our own scripts for the force constants", "known_error": "In our test of r²SCAN near 300 K on 44 crystals that are bonded in three dimensions, it lay typically 13% above single crystals' measured values and 50% above polycrystals', and one in ten was off by a factor of 2."}, "notes": ["The crystal is taken as perfectly ordered, and any mixing of its elements on one kind of site, as in a solid solution, would usually lower the conductivity, and greatly if their masses differ widely.", "The conductivity is a mean over directions, for the perfect lattice as it is at 0 K, whether or not that survives to this temperature.", "The force constants were fitted to the forces in 76 randomly displaced supercells, with Born charges found by perturbation theory with r²SCAN.", "The strongest bonds set the cubic forces' share, which says little of a loosely held atom.", "The carriers' medians are weighted by the heat that each mode carries, and that of the free path needn't be the product of the other two. These medians follow whichever modes still carry the heat, so more scattering can raise them.", "Branches are counted from the lowest at each wavevector.", "The phonons' mesh has 686 wavevectors, and a listed mode's share of the heat is that of all its equivalent wavevectors together. The modes nearest Γ also stand for the longer waves that the mesh misses, so their shares, and those of the lowest frequencies, depend on the mesh.", "Tunnelling between branches is in the conductivity, and is left out of the shares of the heat and of the medians.", "The grains' walls are taken to scatter every phonon. The values by axis within one grain have the bulk crystal's tunnelling.", "Wavevectors q are in the reciprocal axes of the conventional cell.", "The remaining notes are on the crystal's structure and ground state.", "The gap in r²SCAN is typically 20 to 30% too narrow, by our tests."], "structure": {"origin_choice": 2, "cell": {"a": 6.725, "c": 6.119}, "sites": [["Sc", "4a", 0, 0.75, 0.125], ["As", "4b", 0, 0.25, 0.375], ["O", "16h", 0, 0.0631, 0.1918]], "relaxed_in": "r²SCAN", "starting_structure": "a calculated one from the Materials Project"}, "values": {"conductivity_W_per_m_K": 9.8, "conductivity_by_axis_W_per_m_K": {"a": 9.3, "b": 9.3, "c": 11}, "isotopically_pure_conductivity_W_per_m_K": 9.8, "conductivity_in_100_nm_grains_W_per_m_K": 7.2, "conductivity_by_axis_within_one_100_nm_grain_W_per_m_K": {"a": 6.8, "b": 6.8, "c": 8.2}, "frequency_below_which_heat_is_carried_in_100_nm_grains_cm-1": {"50%": 128, "90%": 290}, "percent_of_heat_by_the_lowest_three_branches_in_100_nm_grains": 51, "lattice_thermal_diffusivity_mm2_per_s": 3.8, "isochoric_heat_capacity_MJ_per_m3_K": 2.59, "heat_carriers": {"median_free_path_nm": 25, "median_speed_km_per_s": 3.6, "median_lifetime_ps": 5.0, "percent_of_heat_capacity_that_carries_half_the_heat": 1.9}, "frequency_below_which_heat_is_carried_cm-1": {"50%": 102, "90%": 261}, "percent_of_heat_by_frequency_cm-1": {"0 to 50": 17, "50 to 100": 31, "100 to 150": 18, "150 to 200": 14, "200 to 250": 8, "250 to 300": 5, "300 to 350": 3, "over 350": 4}, "percent_of_heat_by_branch": {"1": 31, "2": 19, "3": 11, "4": 5, "5": 2, "6": 4, "7 to 36": 27}, "modes_that_carry_the_most_heat": [{"branch": 1, "at": "q = (1/7, 0, 0)", "equivalent_wavevectors": 4, "frequency_cm-1": 20, "speed_km_per_s": 2.8, "lifetime_ps": 160, "percent_of_heat": 4.3}, {"branch": 1, "at": "q = (1/7, 0, 1/7)", "equivalent_wavevectors": 8, "frequency_cm-1": 40, "speed_km_per_s": 4.0, "lifetime_ps": 32, "percent_of_heat": 3.0}, {"branch": 2, "at": "q = (1/7, 0, 0)", "equivalent_wavevectors": 4, "frequency_cm-1": 31, "speed_km_per_s": 4.4, "lifetime_ps": 45, "percent_of_heat": 2.8}, {"branch": 3, "at": "q = (1/7, 0, 0)", "equivalent_wavevectors": 4, "frequency_cm-1": 55, "speed_km_per_s": 7.5, "lifetime_ps": 13, "percent_of_heat": 2.4}, {"branch": 3, "at": "q = (0, 0, 1/7)", "equivalent_wavevectors": 2, "frequency_cm-1": 71, "speed_km_per_s": 8.9, "lifetime_ps": 15, "percent_of_heat": 2.3}, {"branch": 3, "at": "q = (1/7, 1/7, 0)", "equivalent_wavevectors": 4, "frequency_cm-1": 67, "speed_km_per_s": 6.5, "lifetime_ps": 17, "percent_of_heat": 2.0}, {"branch": 1, "at": "q = (2/7, 1/7, 1/7)", "equivalent_wavevectors": 16, "frequency_cm-1": 67, "speed_km_per_s": 4.2, "lifetime_ps": 11, "percent_of_heat": 1.7}, {"branch": 2, "at": "q = (1/7, 0, 1/7)", "equivalent_wavevectors": 8, "frequency_cm-1": 50, "speed_km_per_s": 4.6, "lifetime_ps": 12, "percent_of_heat": 1.6}], "heat_capacity_weighted_anharmonic_linewidth_percent_of_frequency": 1.7, "cubic_forces_at_classical_thermal_displacements_percent_of_harmonic": 14, "four_phonon_percent_of_heat_carrying_phonons_scattering": 7, "tunnelling_percent_of_conductivity": 5}, "ground_state": {"method": "r²SCAN", "program": "dft", "energy_above_hull_meV_per_atom": 0, "magnetic_order": "none"}, "notes_on_the_results": {"notes": ["The conductivity would be 13% higher without four-phonon scattering, and unchanged in the relaxation-time approximation.", "Our own correction for the longest sound waves, which phono3py's mesh samples poorly, gives 10% of the conductivity.", "Tunnelling isn't calculated again for the mean values without four-phonon scattering, with one isotope of each element and in grains, but is held at 0.50 W/(m K).", "By the fitted force constants, the lowest optical mode at Γ is 97 cm⁻¹, moving the atoms mostly perpendicular to c, with 100% of its kinetic energy on O; and the lowest mode of the waves that double the cell, at the zone-boundary point q = (0, 0, 1), is 96 cm⁻¹, moving the atoms mostly perpendicular to c, with 47% of its kinetic energy on As, 27% on Sc and 27% on O.", "A separate calculation of its harmonic spectrum, by frozen waves, found no imaginary mode at its own wavevectors."]}, "run_times": {"this_property": ["Drawing of randomly displaced supercells: 1 s on 4 vCPUs (AMD EPYC).", "r²SCAN single point, 42 runs: from 12 s (48 atoms, 4 k-points) to 23 s (48 atoms, 9 k-points) on 4 vCPUs (AMD EPYC), summing to 12 min.", "r²SCAN single point, 38 runs: from 7 s (60 atoms, 2×2×2 k-mesh) to 15 s (60 atoms, 9 k-points) on 16 vCPUs (AMD EPYC), summing to 7.1 min.", "r²SCAN DFPT permittivity and Born charges with their ground state (12 atoms, 4×4×4 k-mesh, further k-points of its own for the field's response): 18 s on 4 vCPUs (AMD EPYC).", "phono3py and FourPhonon, phonon Boltzmann transport with three-phonon scattering and randomly sampled four-phonon processes, after a fit of force constants to given forces (12 atoms, 686 three-phonon q-points): 3.1 min on 16 vCPUs (AMD EPYC).", "Together these used 3.6 vCPU-hours."]}}